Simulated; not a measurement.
{"material": "amorphous Sc₀.₉Y₀.₁O₁.₅ on GaN", "family": "amorphous insulators on GaN and silicon carbide", "design": {"channel": "GaN", "host": "Sc", "guest": "Y", "share": 0.1, "nitrogen": 0}, "what": "one periodic stack of partly crystallised Sc₀.₉Y₀.₁O₁.₅ and GaN(0001), with two interfaces", "formula": "Ga120Sc40Y4H18N120O75", "method": "Quenched from the melt with the learned potential PET-MAD, and partly relaxed in r²SCAN with the channel's inner planes held. The barriers use this stack's line-up, HSE06 edges for the channel, and dielectric-dependent PBE0 edges for the vibrating glass. The channel is two mirrored halves, whose backs are capped with hydrogen and face each other across a gap.", "check_against_measurements": {"summary": "Barriers for holes were compared with 18 photoemission values from three groups, mostly of simple oxides on GaN. A change of insulator within one group's values was 0.63 eV off, against 1.03 eV for predicting no change, but among the metal oxides alone it was hardly better than predicting no change. Barriers for electrons failed the same check (1.6 eV off, no better than no change), and oxynitrides, the interface's own dipole and the other properties are unchecked.", "properties": {"barrier for holes": {"bar": "missed, with an error in a change of 0.63 eV, where 0.5 was allowed and predicting no change gives 1.03", "least_change_taken_as_resolved": "0.65 eV"}}, "failed": {"barrier for electrons": "an error in a change of 1.63 eV, against a bar of 0.50 and 1.60 for predicting no change"}}, "known_limit": "Against 12 measured cases on GaN and SiC, ten of this method's conduction edges were within about 0.8 eV, as often high as low. MgO's was about 3 eV too low, and that of an oxide of Al and Ti 1.5 eV too high. So a change in the barrier for electrons between insulators was no better than predicting none.", "caveats": ["By our own rule, a cell is partly crystallised if its cations' strongest Bragg peak is over half a perfect crystal's. Glassy ones have 0.15 to 0.4 of it, and some lie between.", "The hybrid's gaps of these glasses can miss those of real films by about 2 eV either way. Silica's is 9.9 eV against a measured 8.9 (Afanas'ev and Stesmans, 2000), and MgO's barriers on GaN are 2.3 eV for holes and 0.1 for electrons, against a measured 1.2 and 2.8 (Supardan and colleagues, 2019)."], "quench_ps": 13.8, "partly_crystallised": true, "strongest_bragg_peak_of_the_cations": 0.519, "barriers_ev": {"electrons": 1.546, "holes": 1.259}, "r2scan_gap_at_one_k_point_ev": 2.429, "largest_force_left_ev_angstrom": 0.07, "structure_from_learned_potential": {"lattice_angstrom": [[9.567, 5.524, 0.0], [-9.567, 5.524, 0.0], [0.0, 0.0, 44.531]], "sites_fractional": [["Ga", 0.9985, 0.5014, 0.6306], ["Ga", 0.1638, 0.832, 0.63], ["Ga", 0.9989, 0.0029, 0.6295], ["Ga", 0.1636, 0.3332, 0.6284], ["Ga", 0.3316, 0.6669, 0.6302], ["Ga", 0.3318, 0.1653, 0.6294], ["Ga", 0.4979, 0.5003, 0.6297], ["Ga", 0.6649, 0.8337, 0.63], ["Ga", 0.4971, 0.9998, 0.6301], ["Ga", 0.6643, 0.3338, 0.6315], ["Ga", 0.8318, 0.6664, 0.6303], ["Ga", 0.8325, 0.1686, 0.6295], ["N", 0.1648, 0.6655, 0.6155], ["N", 0.3306, 0.9983, 0.6156], ["N", 0.166, 0.1664, 0.6149], ["N", 0.3319, 0.5005, 0.6155], ["N", 0.4991, 0.8345, 0.6156], ["N", 0.4998, 0.3344, 0.6158], ["N", 0.6651, 0.6667, 0.616], ["N", 0.8305, 0.0012, 0.6154], ["N", 0.6644, 0.1676, 0.6163], ["N", 0.8301, 0.4995, 0.6161], ["N", 0.9977, 0.8341, 0.616], ["N", 0.9975, 0.3349, 0.6154], ["Ga", 0.1665, 0.6663, 0.5719], ["Ga", 0.333, 0.9996, 0.5718], ["Ga", 0.1668, 0.1664, 0.5715], ["Ga", 0.3334, 0.5004, 0.5717], ["Ga", 0.5, 0.8336, 0.5719], ["Ga", 0.5005, 0.3337, 0.572], ["Ga", 0.6667, 0.6667, 0.5719], ["Ga", 0.8329, 0.0001, 0.5717], ["Ga", 0.6663, 0.167, 0.5721], ["Ga", 0.8327, 0.4997, 0.5722], ["Ga", 0.9998, 0.8334, 0.572], ["Ga", 0.9995, 0.3338, 0.5716], ["N", 0.0, 0.5, 0.5574], ["N", 0.1667, 0.8333, 0.5574], ["N", 0.0, 0.0, 0.5574], ["N", 0.1667, 0.3333, 0.5574], ["N", 0.3333, 0.6667, 0.5574], ["N", 0.3333, 0.1667, 0.5574], ["N", 0.5, 0.5, 0.5574], ["N", 0.6667, 0.8333, 0.5574], ["N", 0.5, 0.0, 0.5574], ["N", 0.6667, 0.3333, 0.5574], ["N", 0.8333, 0.6667, 0.5574], ["N", 0.8333, 0.1667, 0.5574], ["Ga", 0.0, 0.5, 0.5134], ["Ga", 0.1667, 0.8333, 0.5134], ["Ga", 0.0, 0.0, 0.5134], ["Ga", 0.1667, 0.3333, 0.5134], ["Ga", 0.3333, 0.6667, 0.5134], ["Ga", 0.3333, 0.1667, 0.5134], ["Ga", 0.5, 0.5, 0.5134], ["Ga", 0.6667, 0.8333, 0.5134], ["Ga", 0.5, 0.0, 0.5134], ["Ga", 0.6667, 0.3333, 0.5134], ["Ga", 0.8333, 0.6667, 0.5134], ["Ga", 0.8333, 0.1667, 0.5134], ["N", 0.1667, 0.6667, 0.4991], ["N", 0.3333, 1.0, 0.4991], ["N", 0.1667, 0.1667, 0.4991], ["N", 0.3333, 0.5, 0.4991], ["N", 0.5, 0.8333, 0.4991], ["N", 0.5, 0.3333, 0.4991], ["N", 0.6667, 0.6667, 0.4991], ["N", 0.8333, 1.0, 0.4991], ["N", 0.6667, 0.1667, 0.4991], ["N", 0.8333, 0.5, 0.4991], ["N", 0.0, 0.8333, 0.4991], ["N", 1.0, 0.3333, 0.4991], ["Ga", 0.1667, 0.6667, 0.4551], ["Ga", 0.3333, 1.0, 0.4551], ["Ga", 0.1667, 0.1667, 0.4551], ["Ga", 0.3333, 0.5, 0.4551], ["Ga", 0.5, 0.8333, 0.4551], ["Ga", 0.5, 0.3333, 0.4551], ["Ga", 0.6667, 0.6667, 0.4551], ["Ga", 0.8333, 1.0, 0.4551], ["Ga", 0.6667, 0.1667, 0.4551], ["Ga", 0.8333, 0.5, 0.4551], ["Ga", 0.0, 0.8333, 0.4551], ["Ga", 1.0, 0.3333, 0.4551], ["N", 0.0, 0.5, 0.4407], ["N", 0.1667, 0.8333, 0.4407], ["N", 0.0, 0.0, 0.4407], ["N", 0.1667, 0.3333, 0.4407], ["N", 0.3333, 0.6667, 0.4407], ["N", 0.3333, 0.1667, 0.4407], ["N", 0.5, 0.5, 0.4407], ["N", 0.6667, 0.8333, 0.4407], ["N", 0.5, 0.0, 0.4407], ["N", 0.6667, 0.3333, 0.4407], ["N", 0.8333, 0.6667, 0.4407], ["N", 0.8333, 0.1667, 0.4407], ["Ga", 0.0, 0.5, 0.3968], ["Ga", 0.1667, 0.8333, 0.3968], ["Ga", 0.0, 0.0, 0.3968], ["Ga", 0.1667, 0.3333, 0.3968], ["Ga", 0.3333, 0.6667, 0.3968], ["Ga", 0.3333, 0.1667, 0.3968], ["Ga", 0.5, 0.5, 0.3968], ["Ga", 0.6667, 0.8333, 0.3968], ["Ga", 0.5, 0.0, 0.3968], ["Ga", 0.6667, 0.3333, 0.3968], ["Ga", 0.8333, 0.6667, 0.3968], ["Ga", 0.8333, 0.1667, 0.3968], ["N", 0.1667, 0.6667, 0.3824], ["N", 0.3333, 1.0, 0.3824], ["N", 0.1667, 0.1667, 0.3824], ["N", 0.3333, 0.5, 0.3824], ["N", 0.5, 0.8333, 0.3824], ["N", 0.5, 0.3333, 0.3824], ["N", 0.6667, 0.6667, 0.3824], ["N", 0.8333, 1.0, 0.3824], ["N", 0.6667, 0.1667, 0.3824], ["N", 0.8333, 0.5, 0.3824], ["N", 0.0, 0.8333, 0.3824], ["N", 1.0, 0.3333, 0.3824], ["H", 0.3333, 1.0, 0.3595], ["H", 0.1667, 0.1667, 0.3595], ["H", 0.3333, 0.5, 0.3595], ["H", 0.5, 0.8333, 0.3595], ["H", 0.6667, 0.6667, 0.3595], ["H", 0.6667, 0.1667, 0.3595], ["H", 0.8333, 0.5, 0.3595], ["H", 0.0, 0.8333, 0.3595], ["H", 1.0, 0.3333, 0.3595], ["Ga", 0.0004, 0.503, 0.9996], ["Ga", 0.1661, 0.8351, 0.0008], ["Ga", 0.9991, 0.0007, 0.0006], ["Ga", 0.1644, 0.3346, 0.0004], ["Ga", 0.3329, 0.6671, 0.9984], ["Ga", 0.3321, 0.1688, 0.0008], ["Ga", 0.5004, 0.5033, 0.9985], ["Ga", 0.6641, 0.8332, 0.9979], ["Ga", 0.497, 0.9999, 0.001], ["Ga", 0.6658, 0.3411, 0.0008], ["Ga", 0.8328, 0.6689, 0.9993], ["Ga", 0.8354, 0.1676, 0.0024], ["N", 0.1689, 0.6693, 0.0142], ["N", 0.3318, 0.002, 0.0149], ["N", 0.164, 0.168, 0.0149], ["N", 0.3334, 0.5019, 0.0135], ["N", 0.499, 0.833, 0.0138], ["N", 0.4979, 0.3369, 0.0145], ["N", 0.6658, 0.6677, 0.0137], ["N", 0.8303, 0.9971, 0.0145], ["N", 0.6656, 0.1703, 0.0139], ["N", 0.8347, 0.5041, 0.0144], ["N", 0.9991, 0.834, 0.0145], ["N", 0.0002, 0.3373, 0.015], ["Ga", 0.1675, 0.667, 0.058], ["Ga", 0.3331, 0.0002, 0.0586], ["Ga", 0.1662, 0.1669, 0.0584], ["Ga", 0.3338, 0.5006, 0.0577], ["Ga", 0.5001, 0.8327, 0.0578], ["Ga", 0.4997, 0.3342, 0.0583], ["Ga", 0.6666, 0.6668, 0.0577], ["Ga", 0.8325, 0.9986, 0.0583], ["Ga", 0.6664, 0.1673, 0.0582], ["Ga", 0.834, 0.5009, 0.0582], ["Ga", 0.9997, 0.8331, 0.0583], ["Ga", 0.0005, 0.3345, 0.0586], ["N", 0.0, 0.5, 0.0727], ["N", 0.1667, 0.8333, 0.0727], ["N", 0.0, 0.0, 0.0727], ["N", 0.1667, 0.3333, 0.0727], ["N", 0.3333, 0.6667, 0.0727], ["N", 0.3333, 0.1667, 0.0727], ["N", 0.5, 0.5, 0.0727], ["N", 0.6667, 0.8333, 0.0727], ["N", 0.5, 0.0, 0.0727], ["N", 0.6667, 0.3333, 0.0727], ["N", 0.8333, 0.6667, 0.0727], ["N", 0.8333, 0.1667, 0.0727], ["Ga", 0.0, 0.5, 0.1166], ["Ga", 0.1667, 0.8333, 0.1166], ["Ga", 0.0, 0.0, 0.1166], ["Ga", 0.1667, 0.3333, 0.1166], ["Ga", 0.3333, 0.6667, 0.1166], ["Ga", 0.3333, 0.1667, 0.1166], ["Ga", 0.5, 0.5, 0.1166], ["Ga", 0.6667, 0.8333, 0.1166], ["Ga", 0.5, 0.0, 0.1166], ["Ga", 0.6667, 0.3333, 0.1166], ["Ga", 0.8333, 0.6667, 0.1166], ["Ga", 0.8333, 0.1667, 0.1166], ["N", 0.1667, 0.6667, 0.131], ["N", 0.3333, 1.0, 0.131], ["N", 0.1667, 0.1667, 0.131], ["N", 0.3333, 0.5, 0.131], ["N", 0.5, 0.8333, 0.131], ["N", 0.5, 0.3333, 0.131], ["N", 0.6667, 0.6667, 0.131], ["N", 0.8333, 1.0, 0.131], ["N", 0.6667, 0.1667, 0.131], ["N", 0.8333, 0.5, 0.131], ["N", 0.0, 0.8333, 0.131], ["N", 1.0, 0.3333, 0.131], ["Ga", 0.1667, 0.6667, 0.175], ["Ga", 0.3333, 1.0, 0.175], ["Ga", 0.1667, 0.1667, 0.175], ["Ga", 0.3333, 0.5, 0.175], ["Ga", 0.5, 0.8333, 0.175], ["Ga", 0.5, 0.3333, 0.175], ["Ga", 0.6667, 0.6667, 0.175], ["Ga", 0.8333, 1.0, 0.175], ["Ga", 0.6667, 0.1667, 0.175], ["Ga", 0.8333, 0.5, 0.175], ["Ga", 0.0, 0.8333, 0.175], ["Ga", 1.0, 0.3333, 0.175], ["N", 0.0, 0.5, 0.1893], ["N", 0.1667, 0.8333, 0.1893], ["N", 0.0, 0.0, 0.1893], ["N", 0.1667, 0.3333, 0.1893], ["N", 0.3333, 0.6667, 0.1893], ["N", 0.3333, 0.1667, 0.1893], ["N", 0.5, 0.5, 0.1893], ["N", 0.6667, 0.8333, 0.1893], ["N", 0.5, 0.0, 0.1893], ["N", 0.6667, 0.3333, 0.1893], ["N", 0.8333, 0.6667, 0.1893], ["N", 0.8333, 0.1667, 0.1893], ["Ga", 0.0, 0.5, 0.2333], ["Ga", 0.1667, 0.8333, 0.2333], ["Ga", 0.0, 0.0, 0.2333], ["Ga", 0.1667, 0.3333, 0.2333], ["Ga", 0.3333, 0.6667, 0.2333], ["Ga", 0.3333, 0.1667, 0.2333], ["Ga", 0.5, 0.5, 0.2333], ["Ga", 0.6667, 0.8333, 0.2333], ["Ga", 0.5, 0.0, 0.2333], ["Ga", 0.6667, 0.3333, 0.2333], ["Ga", 0.8333, 0.6667, 0.2333], ["Ga", 0.8333, 0.1667, 0.2333], ["N", 0.1667, 0.6667, 0.2477], ["N", 0.3333, 1.0, 0.2477], ["N", 0.1667, 0.1667, 0.2477], ["N", 0.3333, 0.5, 0.2477], ["N", 0.5, 0.8333, 0.2477], ["N", 0.5, 0.3333, 0.2477], ["N", 0.6667, 0.6667, 0.2477], ["N", 0.8333, 1.0, 0.2477], ["N", 0.6667, 0.1667, 0.2477], ["N", 0.8333, 0.5, 0.2477], ["N", 0.0, 0.8333, 0.2477], ["N", 1.0, 0.3333, 0.2477], ["H", 0.3333, 1.0, 0.2706], ["H", 0.1667, 0.1667, 0.2706], ["H", 0.3333, 0.5, 0.2706], ["H", 0.5, 0.8333, 0.2706], ["H", 0.6667, 0.6667, 0.2706], ["H", 0.6667, 0.1667, 0.2706], ["H", 0.8333, 0.5, 0.2706], ["H", 0.0, 0.8333, 0.2706], ["H", 1.0, 0.3333, 0.2706], ["O", 0.3501, 0.6813, 0.6712], ["Sc", 0.7793, 0.9859, 0.8185], ["Sc", 0.3773, 0.4333, 0.8712], ["O", 0.9841, 0.0102, 0.6707], ["O", 0.0507, 0.511, 0.7849], ["O", 0.2804, 0.5956, 0.8329], ["O", 0.3281, 0.6587, 0.7757], ["O", 0.8425, 0.528, 0.9061], ["O", 0.1569, 0.1608, 0.9092], ["O", 0.4873, 0.6426, 0.8814], ["O", 0.3529, 0.9878, 0.724], ["Sc", 0.5079, 0.0341, 0.8848], ["O", 0.6777, 0.1877, 0.9034], ["Sc", 0.9365, 0.7788, 0.8188], ["O", 0.673, 0.1807, 0.7231], ["O", 0.9338, 0.1331, 0.8471], ["O", 0.4997, 0.5042, 0.9561], ["O", 0.8984, 0.1768, 0.7897], ["O", 0.6483, 0.0748, 0.8487], ["Sc", 0.3277, 0.3314, 0.9343], ["Sc", 0.854, 0.8437, 0.695], ["O", 0.1596, 0.1931, 0.7242], ["O", 0.4771, 0.8556, 0.9033], ["O", 0.8369, 0.6706, 0.6726], ["Sc", 0.8278, 0.8429, 0.9327], ["Sc", 0.4734, 0.8571, 0.764], ["O", 0.1615, 0.813, 0.6711], ["Sc", 0.0045, 0.028, 0.8733], ["O", 0.0571, 0.7567, 0.7861], ["Sc", 0.906, 0.5627, 0.7681], ["O", 0.9973, 0.9988, 0.9586], ["O", 0.8469, 0.5042, 0.7243], ["O", 0.9911, 0.3186, 0.9077], ["Sc", 0.4817, 0.1566, 0.6997], ["O", 0.6078, 0.7867, 0.7766], ["O", 0.8394, 0.1782, 0.6721], ["Sc", 0.1696, 0.5012, 0.7476], ["Sc", 0.4198, 0.7517, 0.8599], ["O", 0.8355, 0.1658, 0.9612], ["O", 0.8546, 0.0025, 0.7262], ["O", 0.6643, 0.3309, 0.6739], ["O", 0.0654, 0.7051, 0.8437], ["O", 0.3389, 0.9031, 0.7886], ["O", 0.2119, 0.1222, 0.7782], ["Sc", 0.7724, 0.7893, 0.7592], ["O", 0.2993, 0.4758, 0.911], ["O", 0.6928, 0.6782, 0.9082], ["O", 0.5222, 0.5189, 0.8368], ["O", 0.8637, 0.0123, 0.9053], ["Sc", 0.1972, 0.7011, 0.8052], ["O", 0.1565, 0.3354, 0.9587], ["Sc", 0.0075, 0.6698, 0.6978], ["O", 0.9171, 0.3752, 0.8495], ["Sc", 0.9903, 0.1706, 0.9343], ["Sc", 0.9961, 0.6692, 0.9333], ["O", 0.6701, 0.8309, 0.6719], ["O", 0.6586, 0.814, 0.9564], ["O", 0.4947, 0.0019, 0.6723], ["Sc", 0.0191, 0.1297, 0.7629], ["O", 0.8467, 0.8629, 0.8467], ["O", 0.0196, 0.5283, 0.9587], ["Sc", 0.6256, 0.4458, 0.808], ["Sc", 0.3316, 0.3301, 0.7556], ["Sc", 0.8369, 0.2057, 0.8756], ["O", 0.161, 0.6834, 0.9067], ["Y", 0.07, 0.3511, 0.8199], ["O", 0.3209, 0.989, 0.9066], ["O", 0.3375, 0.6717, 0.9557], ["O", 0.5818, 0.7946, 0.8332], ["O", 0.971, 0.3146, 0.7286], ["O", 0.4966, 0.0047, 0.9594], ["O", 0.9116, 0.9395, 0.7883], ["O", 0.4915, 0.4993, 0.6722], ["O", 0.7831, 0.6427, 0.785], ["O", 0.4645, 0.3145, 0.7222], ["Sc", 0.3355, 0.8402, 0.9353], ["O", 0.3161, 0.1724, 0.9599], ["Sc", 0.0078, 0.1772, 0.6964], ["Y", 0.6588, 0.4966, 0.7037], ["O", 0.9728, 0.8127, 0.727], ["Sc", 0.1409, 0.4912, 0.9288], ["Sc", 0.1756, 0.0134, 0.9338], ["O", 0.1391, 0.9876, 0.8462], ["Sc", 0.4987, 0.6669, 0.9274], ["O", 0.4806, 0.3796, 0.9018], ["Sc", 0.4809, 0.6549, 0.6987], ["Sc", 0.1777, 0.8588, 0.874], ["Sc", 0.5004, 0.0527, 0.8168], ["Sc", 0.6633, 0.4911, 0.9276], ["O", 0.1603, 0.6816, 0.7263], ["O", 0.9821, 0.5021, 0.6718], ["O", 0.1584, 0.3178, 0.6695], ["Sc", 0.2684, 0.1594, 0.822], ["O", 0.168, 0.8423, 0.9587], ["Y", 0.1795, 0.9256, 0.754], ["O", 0.2289, 0.296, 0.8415], ["O", 0.664, 0.3473, 0.9591], ["O", 0.349, 0.1783, 0.6705], ["Sc", 0.3171, 0.3215, 0.6918], ["Sc", 0.4623, 0.6184, 0.8023], ["Sc", 0.671, 0.6869, 0.861], ["O", 0.1718, 0.3456, 0.7754], ["O", 0.7826, 0.5853, 0.8417], ["Sc", 0.8458, 0.3433, 0.6977], ["O", 0.4875, 0.8244, 0.7205], ["O", 0.3344, 0.4851, 0.7242], ["Sc", 0.7709, 0.2252, 0.765], ["O", 0.4738, 0.2199, 0.8213], ["O", 0.6717, 0.6892, 0.7201], ["O", 0.0229, 0.8574, 0.9049], ["O", 0.4853, 0.4619, 0.7814], ["O", 0.6207, 0.046, 0.7837], ["Sc", 0.9087, 0.537, 0.8643], ["Y", 0.6702, 0.0007, 0.6991], ["Sc", 0.3192, 0.8226, 0.6963], ["O", 0.8361, 0.674, 0.9574], ["O", 0.7468, 0.3763, 0.7838], ["O", 0.3652, 0.9075, 0.8507], ["Sc", 0.6735, 0.1792, 0.9465]]}, "structure_after_r2scan": {"lattice_angstrom": [[9.567, 5.524, 0.0], [-9.567, 5.524, 0.0], [0.0, 0.0, 44.531]], "sites_fractional": [["Ga", 0.001, 0.4994, 0.6306], ["Ga", 0.167, 0.8303, 0.6304], ["Ga", 0.0016, 0.0006, 0.6296], ["Ga", 0.1664, 0.3312, 0.6286], ["Ga", 0.3348, 0.665, 0.6304], ["Ga", 0.3347, 0.1635, 0.6296], ["Ga", 0.5007, 0.4984, 0.6299], ["Ga", 0.6679, 0.8318, 0.6303], ["Ga", 0.5001, 0.998, 0.6304], ["Ga", 0.6672, 0.3317, 0.6317], ["Ga", 0.8349, 0.6644, 0.6303], ["Ga", 0.8353, 0.1666, 0.6297], ["N", 0.1678, 0.664, 0.6158], ["N", 0.3336, 0.9967, 0.6158], ["N", 0.1687, 0.1646, 0.6151], ["N", 0.3346, 0.4987, 0.6157], ["N", 0.502, 0.8328, 0.6158], ["N", 0.5024, 0.3328, 0.6159], ["N", 0.668, 0.6651, 0.6162], ["N", 0.8334, 0.9995, 0.6155], ["N", 0.6673, 0.1659, 0.6164], ["N", 0.8327, 0.4977, 0.6161], ["N", 0.0009, 0.8323, 0.6162], ["N", 0.0003, 0.3331, 0.6155], ["Ga", 0.1668, 0.6662, 0.5721], ["Ga", 0.3333, 0.9994, 0.572], ["Ga", 0.167, 0.1662, 0.5716], ["Ga", 0.3337, 0.5003, 0.5719], ["Ga", 0.5003, 0.8335, 0.5721], ["Ga", 0.5008, 0.3335, 0.5721], ["Ga", 0.667, 0.6666, 0.5721], ["Ga", 0.8331, 1.0, 0.5719], ["Ga", 0.6666, 0.1668, 0.5723], ["Ga", 0.8329, 0.4995, 0.5722], ["Ga", 0.0002, 0.8332, 0.5721], ["Ga", 0.9999, 0.3337, 0.5718], ["N", 0.0, 0.5, 0.5574], ["N", 0.1667, 0.8333, 0.5574], ["N", 0.0, 0.0, 0.5574], ["N", 0.1667, 0.3333, 0.5574], ["N", 0.3333, 0.6667, 0.5574], ["N", 0.3333, 0.1667, 0.5574], ["N", 0.5, 0.5, 0.5574], ["N", 0.6667, 0.8333, 0.5574], ["N", 0.5, 0.0, 0.5574], ["N", 0.6667, 0.3333, 0.5574], ["N", 0.8333, 0.6667, 0.5574], ["N", 0.8333, 0.1667, 0.5574], ["Ga", 0.0, 0.5, 0.5134], ["Ga", 0.1667, 0.8333, 0.5134], ["Ga", 0.0, 0.0, 0.5134], ["Ga", 0.1667, 0.3333, 0.5134], ["Ga", 0.3333, 0.6667, 0.5134], ["Ga", 0.3333, 0.1667, 0.5134], ["Ga", 0.5, 0.5, 0.5134], ["Ga", 0.6667, 0.8333, 0.5134], ["Ga", 0.5, 0.0, 0.5134], ["Ga", 0.6667, 0.3333, 0.5134], ["Ga", 0.8333, 0.6667, 0.5134], ["Ga", 0.8333, 0.1667, 0.5134], ["N", 0.1667, 0.6667, 0.4991], ["N", 0.3333, 1.0, 0.4991], ["N", 0.1667, 0.1667, 0.4991], ["N", 0.3333, 0.5, 0.4991], ["N", 0.5, 0.8333, 0.4991], ["N", 0.5, 0.3333, 0.4991], ["N", 0.6667, 0.6667, 0.4991], ["N", 0.8333, 1.0, 0.4991], ["N", 0.6667, 0.1667, 0.4991], ["N", 0.8333, 0.5, 0.4991], ["N", 0.0, 0.8333, 0.4991], ["N", 1.0, 0.3333, 0.4991], ["Ga", 0.1667, 0.6667, 0.4551], ["Ga", 0.3333, 1.0, 0.4551], ["Ga", 0.1667, 0.1667, 0.4551], ["Ga", 0.3333, 0.5, 0.4551], ["Ga", 0.5, 0.8333, 0.4551], ["Ga", 0.5, 0.3333, 0.4551], ["Ga", 0.6667, 0.6667, 0.4551], ["Ga", 0.8333, 1.0, 0.4551], ["Ga", 0.6667, 0.1667, 0.4551], ["Ga", 0.8333, 0.5, 0.4551], ["Ga", 0.0, 0.8333, 0.4551], ["Ga", 1.0, 0.3333, 0.4551], ["N", 0.0, 0.5, 0.4407], ["N", 0.1667, 0.8333, 0.4407], ["N", 0.0, 0.0, 0.4407], ["N", 0.1667, 0.3333, 0.4407], ["N", 0.3333, 0.6667, 0.4407], ["N", 0.3333, 0.1667, 0.4407], ["N", 0.5, 0.5, 0.4407], ["N", 0.6667, 0.8333, 0.4407], ["N", 0.5, 0.0, 0.4407], ["N", 0.6667, 0.3333, 0.4407], ["N", 0.8333, 0.6667, 0.4407], ["N", 0.8333, 0.1667, 0.4407], ["Ga", 0.0, 0.5, 0.3968], ["Ga", 0.1667, 0.8333, 0.3968], ["Ga", 0.0, 0.0, 0.3968], ["Ga", 0.1667, 0.3333, 0.3968], ["Ga", 0.3333, 0.6667, 0.3968], ["Ga", 0.3333, 0.1667, 0.3968], ["Ga", 0.5, 0.5, 0.3968], ["Ga", 0.6667, 0.8333, 0.3968], ["Ga", 0.5, 0.0, 0.3968], ["Ga", 0.6667, 0.3333, 0.3968], ["Ga", 0.8333, 0.6667, 0.3968], ["Ga", 0.8333, 0.1667, 0.3968], ["N", 0.1667, 0.6667, 0.3824], ["N", 0.3333, 1.0, 0.3824], ["N", 0.1667, 0.1667, 0.3824], ["N", 0.3333, 0.5, 0.3824], ["N", 0.5, 0.8333, 0.3824], ["N", 0.5, 0.3333, 0.3824], ["N", 0.6667, 0.6667, 0.3824], ["N", 0.8333, 1.0, 0.3824], ["N", 0.6667, 0.1667, 0.3824], ["N", 0.8333, 0.5, 0.3824], ["N", 0.0, 0.8333, 0.3824], ["N", 1.0, 0.3333, 0.3824], ["H", 0.3333, 1.0, 0.3595], ["H", 0.1667, 0.1667, 0.3595], ["H", 0.3333, 0.5, 0.3595], ["H", 0.5, 0.8333, 0.3595], ["H", 0.6667, 0.6667, 0.3595], ["H", 0.6667, 0.1667, 0.3595], ["H", 0.8333, 0.5, 0.3595], ["H", 0.0, 0.8333, 0.3595], ["H", 1.0, 0.3333, 0.3595], ["Ga", 0.0007, 0.5023, 0.9995], ["Ga", 0.1659, 0.8341, 0.0007], ["Ga", 0.9995, 0.9999, 0.0005], ["Ga", 0.1643, 0.3338, 0.0003], ["Ga", 0.333, 0.6662, 0.9985], ["Ga", 0.3321, 0.1681, 0.0006], ["Ga", 0.5004, 0.5026, 0.9985], ["Ga", 0.6645, 0.8323, 0.9978], ["Ga", 0.4965, 0.9986, 0.0009], ["Ga", 0.6659, 0.3405, 0.0007], ["Ga", 0.8327, 0.6681, 0.9993], ["Ga", 0.8355, 0.1665, 0.0022], ["N", 0.1691, 0.6686, 0.0142], ["N", 0.3318, 0.0013, 0.0148], ["N", 0.1643, 0.1675, 0.0148], ["N", 0.3334, 0.501, 0.0135], ["N", 0.4994, 0.8324, 0.0137], ["N", 0.4981, 0.3362, 0.0144], ["N", 0.666, 0.667, 0.0137], ["N", 0.8309, 0.9965, 0.0145], ["N", 0.6657, 0.1694, 0.0137], ["N", 0.8349, 0.5034, 0.0143], ["N", 0.9992, 0.8333, 0.0144], ["N", 0.0001, 0.3364, 0.0149], ["Ga", 0.1675, 0.6669, 0.058], ["Ga", 0.333, 0.0002, 0.0585], ["Ga", 0.1662, 0.1668, 0.0584], ["Ga", 0.3338, 0.5005, 0.0577], ["Ga", 0.5001, 0.8326, 0.0578], ["Ga", 0.4996, 0.3342, 0.0582], ["Ga", 0.6666, 0.6667, 0.0576], ["Ga", 0.8326, 0.9985, 0.0582], ["Ga", 0.6663, 0.1672, 0.0581], ["Ga", 0.8341, 0.5009, 0.0581], ["Ga", 0.9997, 0.8331, 0.0582], ["Ga", 0.0006, 0.3344, 0.0585], ["N", 0.0, 0.5, 0.0727], ["N", 0.1667, 0.8333, 0.0727], ["N", 0.0, 0.0, 0.0727], ["N", 0.1667, 0.3333, 0.0727], ["N", 0.3333, 0.6667, 0.0727], ["N", 0.3333, 0.1667, 0.0727], ["N", 0.5, 0.5, 0.0727], ["N", 0.6667, 0.8333, 0.0727], ["N", 0.5, 0.0, 0.0727], ["N", 0.6667, 0.3333, 0.0727], ["N", 0.8333, 0.6667, 0.0727], ["N", 0.8333, 0.1667, 0.0727], ["Ga", 0.0, 0.5, 0.1166], ["Ga", 0.1667, 0.8333, 0.1166], ["Ga", 0.0, 0.0, 0.1166], ["Ga", 0.1667, 0.3333, 0.1166], ["Ga", 0.3333, 0.6667, 0.1166], ["Ga", 0.3333, 0.1667, 0.1166], ["Ga", 0.5, 0.5, 0.1166], ["Ga", 0.6667, 0.8333, 0.1166], ["Ga", 0.5, 0.0, 0.1166], ["Ga", 0.6667, 0.3333, 0.1166], ["Ga", 0.8333, 0.6667, 0.1166], ["Ga", 0.8333, 0.1667, 0.1166], ["N", 0.1667, 0.6667, 0.131], ["N", 0.3333, 1.0, 0.131], ["N", 0.1667, 0.1667, 0.131], ["N", 0.3333, 0.5, 0.131], ["N", 0.5, 0.8333, 0.131], ["N", 0.5, 0.3333, 0.131], ["N", 0.6667, 0.6667, 0.131], ["N", 0.8333, 1.0, 0.131], ["N", 0.6667, 0.1667, 0.131], ["N", 0.8333, 0.5, 0.131], ["N", 0.0, 0.8333, 0.131], ["N", 1.0, 0.3333, 0.131], ["Ga", 0.1667, 0.6667, 0.175], ["Ga", 0.3333, 1.0, 0.175], ["Ga", 0.1667, 0.1667, 0.175], ["Ga", 0.3333, 0.5, 0.175], ["Ga", 0.5, 0.8333, 0.175], ["Ga", 0.5, 0.3333, 0.175], ["Ga", 0.6667, 0.6667, 0.175], ["Ga", 0.8333, 1.0, 0.175], ["Ga", 0.6667, 0.1667, 0.175], ["Ga", 0.8333, 0.5, 0.175], ["Ga", 0.0, 0.8333, 0.175], ["Ga", 1.0, 0.3333, 0.175], ["N", 0.0, 0.5, 0.1893], ["N", 0.1667, 0.8333, 0.1893], ["N", 0.0, 0.0, 0.1893], ["N", 0.1667, 0.3333, 0.1893], ["N", 0.3333, 0.6667, 0.1893], ["N", 0.3333, 0.1667, 0.1893], ["N", 0.5, 0.5, 0.1893], ["N", 0.6667, 0.8333, 0.1893], ["N", 0.5, 0.0, 0.1893], ["N", 0.6667, 0.3333, 0.1893], ["N", 0.8333, 0.6667, 0.1893], ["N", 0.8333, 0.1667, 0.1893], ["Ga", 0.0, 0.5, 0.2333], ["Ga", 0.1667, 0.8333, 0.2333], ["Ga", 0.0, 0.0, 0.2333], ["Ga", 0.1667, 0.3333, 0.2333], ["Ga", 0.3333, 0.6667, 0.2333], ["Ga", 0.3333, 0.1667, 0.2333], ["Ga", 0.5, 0.5, 0.2333], ["Ga", 0.6667, 0.8333, 0.2333], ["Ga", 0.5, 0.0, 0.2333], ["Ga", 0.6667, 0.3333, 0.2333], ["Ga", 0.8333, 0.6667, 0.2333], ["Ga", 0.8333, 0.1667, 0.2333], ["N", 0.1667, 0.6667, 0.2477], ["N", 0.3333, 1.0, 0.2477], ["N", 0.1667, 0.1667, 0.2477], ["N", 0.3333, 0.5, 0.2477], ["N", 0.5, 0.8333, 0.2477], ["N", 0.5, 0.3333, 0.2477], ["N", 0.6667, 0.6667, 0.2477], ["N", 0.8333, 1.0, 0.2477], ["N", 0.6667, 0.1667, 0.2477], ["N", 0.8333, 0.5, 0.2477], ["N", 0.0, 0.8333, 0.2477], ["N", 1.0, 0.3333, 0.2477], ["H", 0.3333, 1.0, 0.2706], ["H", 0.1667, 0.1667, 0.2706], ["H", 0.3333, 0.5, 0.2706], ["H", 0.5, 0.8333, 0.2706], ["H", 0.6667, 0.6667, 0.2706], ["H", 0.6667, 0.1667, 0.2706], ["H", 0.8333, 0.5, 0.2706], ["H", 0.0, 0.8333, 0.2706], ["H", 1.0, 0.3333, 0.2706], ["O", 0.3549, 0.6763, 0.6714], ["Sc", 0.7778, 0.9788, 0.8184], ["Sc", 0.3746, 0.4264, 0.8713], ["O", 0.9856, 0.0033, 0.6707], ["O", 0.0504, 0.5024, 0.7846], ["O", 0.2797, 0.5861, 0.8331], ["O", 0.3284, 0.65, 0.7758], ["O", 0.8407, 0.5248, 0.906], ["O", 0.1567, 0.1574, 0.9091], ["O", 0.4867, 0.6365, 0.8814], ["O", 0.3579, 0.9813, 0.7246], ["Sc", 0.5065, 0.0257, 0.8849], ["O", 0.6752, 0.1799, 0.9034], ["Sc", 0.9378, 0.7734, 0.8192], ["O", 0.6765, 0.175, 0.7234], ["O", 0.9328, 0.1276, 0.8468], ["O", 0.4984, 0.5018, 0.9561], ["O", 0.8994, 0.1691, 0.7896], ["O", 0.6472, 0.0645, 0.8489], ["Sc", 0.3262, 0.3286, 0.9344], ["Sc", 0.8569, 0.8373, 0.6954], ["O", 0.1625, 0.1877, 0.7242], ["O", 0.4738, 0.8462, 0.9036], ["O", 0.84, 0.6651, 0.6726], ["Sc", 0.8283, 0.8397, 0.9325], ["Sc", 0.4751, 0.8484, 0.7644], ["O", 0.1659, 0.8093, 0.6714], ["Sc", 0.0059, 0.0252, 0.8729], ["O", 0.0576, 0.7489, 0.7862], ["Sc", 0.9051, 0.5551, 0.7685], ["O", 0.9977, 0.996, 0.9585], ["O", 0.8504, 0.4979, 0.7245], ["O", 0.9896, 0.3135, 0.9076], ["Sc", 0.4849, 0.1505, 0.7002], ["O", 0.6087, 0.7775, 0.7769], ["O", 0.8417, 0.1725, 0.6722], ["Sc", 0.1706, 0.4923, 0.7476], ["Sc", 0.4186, 0.744, 0.8599], ["O", 0.8339, 0.1613, 0.9611], ["O", 0.8585, 0.9962, 0.7262], ["O", 0.6676, 0.3254, 0.674], ["O", 0.0647, 0.6969, 0.8436], ["O", 0.3394, 0.8936, 0.7889], ["O", 0.2126, 0.1143, 0.7781], ["Sc", 0.7738, 0.7815, 0.7597], ["O", 0.2975, 0.4719, 0.9108], ["O", 0.6926, 0.6753, 0.9083], ["O", 0.5216, 0.5113, 0.8373], ["O", 0.865, 0.0093, 0.9049], ["Sc", 0.1957, 0.6914, 0.8051], ["O", 0.1555, 0.3327, 0.9586], ["Sc", 0.0113, 0.6642, 0.698], ["O", 0.9153, 0.3682, 0.8494], ["Sc", 0.9891, 0.1661, 0.9343], ["Sc", 0.9943, 0.6649, 0.9333], ["O", 0.6733, 0.8264, 0.6722], ["O", 0.6597, 0.8123, 0.9564], ["O", 0.4986, 0.9969, 0.6725], ["Sc", 0.0206, 0.1225, 0.763], ["O", 0.8458, 0.8579, 0.8467], ["O", 0.0182, 0.5242, 0.9586], ["Sc", 0.6249, 0.4373, 0.8088], ["Sc", 0.3337, 0.322, 0.7558], ["Sc", 0.8353, 0.1985, 0.8756], ["O", 0.1587, 0.6792, 0.9067], ["Y", 0.0697, 0.343, 0.8201], ["O", 0.3202, 0.9833, 0.9064], ["O", 0.3367, 0.6684, 0.9559], ["O", 0.5799, 0.7869, 0.8332], ["O", 0.9747, 0.3075, 0.7285], ["O", 0.495, 0.0014, 0.9593], ["O", 0.9136, 0.9327, 0.7885], ["O", 0.495, 0.4941, 0.6724], ["O", 0.783, 0.6348, 0.7854], ["O", 0.4676, 0.3089, 0.7224], ["Sc", 0.3343, 0.8358, 0.9355], ["O", 0.3155, 0.1696, 0.9598], ["Sc", 0.0105, 0.1705, 0.6963], ["Y", 0.6624, 0.4903, 0.7037], ["O", 0.9753, 0.8044, 0.7272], ["Sc", 0.1388, 0.4864, 0.9285], ["Sc", 0.1764, 0.0103, 0.9336], ["O", 0.1349, 0.9767, 0.8457], ["Sc", 0.4985, 0.6658, 0.9272], ["O", 0.4797, 0.3763, 0.902], ["Sc", 0.4845, 0.6483, 0.6993], ["Sc", 0.1759, 0.8509, 0.8741], ["Sc", 0.5, 0.0434, 0.8171], ["Sc", 0.6618, 0.4879, 0.9277], ["O", 0.165, 0.6759, 0.726], ["O", 0.9838, 0.4965, 0.6718], ["O", 0.1615, 0.3119, 0.6696], ["Sc", 0.2677, 0.1497, 0.822], ["O", 0.167, 0.8389, 0.9586], ["Y", 0.182, 0.9177, 0.7543], ["O", 0.2263, 0.2839, 0.8419], ["O", 0.6637, 0.3449, 0.959], ["O", 0.3523, 0.1729, 0.6707], ["Sc", 0.3198, 0.3155, 0.6921], ["Sc", 0.4617, 0.6097, 0.8026], ["Sc", 0.6707, 0.6814, 0.8612], ["O", 0.173, 0.3378, 0.7755], ["O", 0.783, 0.5809, 0.8419], ["Sc", 0.8492, 0.3374, 0.698], ["O", 0.4918, 0.8183, 0.7209], ["O", 0.3371, 0.4781, 0.7245], ["Sc", 0.771, 0.2176, 0.7657], ["O", 0.4732, 0.2106, 0.8213], ["O", 0.6753, 0.6824, 0.7202], ["O", 0.0229, 0.8533, 0.905], ["O", 0.485, 0.453, 0.7821], ["O", 0.6232, 0.0366, 0.7845], ["Sc", 0.9072, 0.53, 0.8644], ["Y", 0.6739, 0.9951, 0.6997], ["Sc", 0.3237, 0.8169, 0.6965], ["O", 0.8356, 0.6711, 0.9574], ["O", 0.746, 0.3687, 0.7843], ["O", 0.3643, 0.9, 0.8509], ["Sc", 0.6723, 0.176, 0.9465]]}, "definitions": "The barrier for holes is the channel's valence edge less the insulator's, and that for electrons is the insulator's conduction edge less the channel's. By our own rule, the glass's valence edge passes over one filled level for every 20 anions, which in oxides usually puts it 0.2 to 0.7 eV under the highest, and with nitrogen can put it further. Its conduction edge passes over up to as many empty levels that are spread over fewer than ten atoms.", "run_times": ["r²SCAN and HSE06 on the channel's crystal (4 atoms): 11 s on 16 vCPUs (Intel Xeon).", "melt, quench and vibrations of the glass with PET-MAD, 6 runs (105 atoms): 2,386 to 2,603 s each on 4 vCPUs (AMD EPYC).", "r²SCAN relaxation of the glass in the DFT code, 6 runs (105 atoms): 114 to 541 s each on 16 vCPUs (AMD EPYC, Intel Xeon).", "levels of the glass in the DFT code, once with HSE06 and twice with dielectric-dependent PBE0, 6 runs (105 atoms): 215 to 831 s each on 16 vCPUs (AMD EPYC, Intel Xeon).", "melt and quench of the insulator on the channel with PET-MAD, 10 runs (287 atoms): 735 to 1,824 s each on 16 vCPUs (AMD EPYC, Intel Xeon).", "r²SCAN relaxation of the stack in the DFT code, 10 runs (377 atoms): 282 to 968 s each on 16 vCPUs (AMD EPYC, Intel Xeon)."]}